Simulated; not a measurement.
{"formula": "Mg2Ni3Zn", "space_group": "R-3m", "property": "relaxed structure and formation energy", "method": {"name": "r²SCAN", "program": "dft", "known_error": "On alloys and other crystals with few anions or none in our tests, it missed measured formation enthalpies by 0.05 eV per atom and volumes by 1.5% on average. Its competing phases and elements may have used any of our builds. Put on one zero, their energies agreed within 0.13 meV per atom in nine of ten, but about one magnetic run in fifty ended in another state."}, "notes": ["A learned potential took the relaxation's first steps, and DFT finished it. No distortion of lower symmetry was looked for, except any that an order of spins or orbitals brings, so the crystal may be unstable against one.", "The hull is built from a list of measured and predicted phases of these elements, in the same method. Most of those were relaxed by a learned potential and then loosely by DFT, which in a few left the potential's cell as it was.", "In our tests the cohesive energies of 22 transition metals missed by 0.4 eV per atom on average, and a compound carries its elements' errors in proportion.", "The states at the Fermi level are averaged over about 0.1 eV.", "The formation energy is relative to hcp Mg, ferromagnetic fcc Ni and hcp Zn."], "structure": {"cell": {"a": 4.91, "c": 11.592}, "sites": [["Mg", "6c", 0, 0, 0.3767], ["Ni", "9d", 0.5, 0, 0.5], ["Zn", "3a", 0, 0, 0]], "relaxed_in": "r²SCAN", "before_relaxation": {"source": "a calculated one from the Alexandria database", "space_group": "R-3m", "cell": {"a": 4.975, "c": 11.692}, "sites": [["Mg", "6c", 0, 0, 0.3767], ["Ni", "9d", 0.5, 0, 0.5], ["Zn", "3a", 0, 0, 0]]}}, "values": {"formation_energy_eV_per_atom": -0.207, "energy_above_hull_meV_per_atom": 5, "cohesive_energy_eV_per_atom": 3.35, "band_gap_eV": 0.0, "states_at_fermi_level_per_eV_per_atom": 0.73, "unenhanced_sommerfeld_coefficient_mJ_per_K2_per_mol_of_atoms": 1.73, "density_g_per_cm3": 5.97, "volume_Å3_per_atom": 13.45, "magnetic_order": "none", "dimensions_of_bonding": 3, "is_polar": false, "nearest_neighbours_Å": {"Ni–Zn": 2.4, "Mg–Ni": 2.82}, "neighbours": {"Mg": "9 Ni (3 at 2.82 and 6 at 2.84 Å), 4 Mg (1 at 2.86 and 3 at 3.01 Å) and 3 Zn at 2.88 Å", "Ni": "2 Zn at 2.40 Å, 4 Ni at 2.45 Å and 6 Mg (2 at 2.82 and 4 at 2.84 Å) [icosahedron]", "Zn": "6 Ni at 2.40 Å and 6 Mg at 2.88 Å [icosahedron]"}, "lowest_mixture_of_other_formulas": [{"formula": "MgNi2", "space_group": "P6_3/mmc", "share_of_atoms": 0.5, "formation_energy_eV_per_atom": -0.167, "structure_is_from": "the Materials Project"}, {"formula": "MgNiZn", "space_group": "Imma", "share_of_atoms": 0.5, "formation_energy_eV_per_atom": -0.257, "structure_is_by_analogy": true}], "energy_above_that_mixture_meV_per_atom": 5}, "notes_on_the_results": {"notes": ["Another structure of this formula, one from OQMD in space group P6_3/mmc, lies 4 meV per atom below the crystal, which counts as a tie, and has nearly the same volume.", "No lower state came from starting with parallel or opposed spins."]}, "run_times": {"relaxation_and_ground_state": ["The learned potential PET-OMat, first guess at the structure, which DFT may not use (6 atoms): 8 s on 4 vCPUs (AMD EPYC).", "r²SCAN single point, 10 runs: from 5 s (6 atoms, 432 k-points, light settings) to 20 s (6 atoms, 432 k-points, spin-polarised, light settings) on 4 vCPUs (AMD EPYC), summing to 1.7 min.", "r²SCAN single point, 3 runs (12 atoms, spin-polarised, light settings): from 11 s (242 k-points) to 15 s (216 k-points) on 16 vCPUs (AMD EPYC), summing to 39 s.", "r²SCAN relaxation (6 atoms, 8×8×8 k-mesh, 6 steps): 14 s on 4 vCPUs (AMD EPYC).", "r²SCAN single point with band energies (6 atoms, 8×8×8 k-mesh, bands at 288 k-points): 14 s on 4 vCPUs (AMD EPYC).", "Together these used 20 vCPU-minutes."]}}